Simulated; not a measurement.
{"formula": "Cu2Nb8O21", "space_group": "C2/m", "property": "a calculation that gave no result", "of": {"calculation": "a search for hops in a learned potential", "settings": {"ion": "Cu", "by": "interstitial"}}, "method": {"name": "a search for hops in a learned potential, for the crystal as relaxed in r²SCAN", "program": "UPET 0.3.1, and the DFT code"}, "notes": ["The remaining notes are on the crystal's structure and ground state.", "r²SCAN binds monovalent Cu in oxides too weakly against divalent Cu and the metal, by about 0.1 eV for each Cu atom in our test against measurement. So it makes Cu₂O unstable against CuO and Cu, though the real one is stable.", "r²SCAN puts Cu's and Ag's filled d levels too high, so such a compound's gap is typically 0.8 to 1.5 eV too narrow, and can close."], "structure": {"cell": {"a": 10.575, "b": 6.433, "c": 10.192, "beta": 100.25}, "sites": [["Cu", "4g", 0, 0.2497, 0], ["Nb", "4i", 0.0015, 0, 0.6857], ["Nb", "4i", 0.2445, 0, 0.9353], ["Nb", "4i", 0.3008, 0, 0.2725], ["Nb", "4i", 0.3797, 0, 0.666], ["O", "2c", 0, 0, 0.5], ["O", "4i", 0.0508, 0, 0.8899], ["O", "4i", 0.2028, 0, 0.7248], ["O", "4i", 0.3368, 0, 0.4898], ["O", "4i", 0.4119, 0, 0.8909], ["O", "8j", 0.046, 0.3144, 0.688], ["O", "8j", 0.1579, 0.1838, 0.3129], ["O", "8j", 0.2297, 0.3197, 0.8927]], "relaxed_in": "r²SCAN", "starting_structure": "a measured one from the Crystallography Open Database"}, "ground_state": {"method": "r²SCAN", "program": "dft", "energy_above_hull_meV_per_atom": 12, "magnetic_order": "none"}, "notes_on_the_results": {"notes": ["No barrier is given for interstitial Cu in all three directions, since the search in the learned potential failed to reach the saddle of a hop that may decide the barrier, and a second search, in PET-OMat, gave no sound path either. So DFT had no sound path to calculate. The search ran in the learned potential PET-MAD, in a supercell of 93 atoms that repeats every 10.2 Å, with the crystal's lattice held. The interstitial and its saddles were then relaxed again in a cell of 279 atoms (14.3 Å), whose energies are given. The potential has no notion of charge. The interstitial can rest in several forms. Form A is at (0.30, 0.30, 0.49), with 3 O at 1.96 to 2.12 Å, 3 more O at 2.31 to 2.58 Å and 5 Nb at 2.73 to 3.16 Å. Form B, which is 0.30 eV higher, is at (0.47, 0.21, 0.49), with 4 O at 1.95 to 2.11 Å, 1 more O at 2.37 Å and 5 Nb at 2.66 to 3.01 Å. Form C, which is 0.51 eV higher, is a pair of Cu atoms 2.25 Å apart that share one Cu site. Energies are counted from the interstitial's lowest form. The interstitial's lowest hops are one from form A to form A, of 1.28 Å, with its saddle at 0.11 eV; one from form A to form A, of 3.41 Å, at 0.34 eV; one from form A to form A, of 2.62 Å along b, at 0.34 eV; one from form A to form A, of 3.81 Å along b, at 0.34 eV; one from form A to form B, of 3.60 Å in the ab plane, at 0.39 eV. Of 28 candidate hops, 20 were followed to a saddle. The search dropped 3 of the 28 beforehand, for lying over about 5 eV halfway or for sliding to another resting place. As the potential relaxes them, without DFT, the hops that it followed to a saddle cross the crystal in all three directions at 2.72 eV, which is at best an upper limit. That figure doesn't count as a value. As the potential relaxes it, a form of the interstitial has equivalent places 0.7 Å apart, which the search counts as one. No saddle was sought for the step between them, so if the path needs that step, the barrier may be higher. Halfway along, and roughly relaxed by the potential in the smaller cell, one hop whose saddle wasn't reached lies at 0.73 eV. The search broke down there, so that is no result. Its band had its highest image at 3.15 eV when given up, which is no result either. The search was then repeated with PET-OMat as the potential. As the potential relaxes them, without DFT, the hops that it followed to a saddle cross the crystal in all three directions at 3.30 eV, which is at best an upper limit. That figure doesn't count as a value. Halfway along, and roughly relaxed by the potential in the smaller cell, 2 hops whose saddles weren't reached lie at 0.10 eV (though its saddle is probably over 0.54) and 0.38 eV. The search broke down there, so that is no result. One of their bands had its highest image at 3.76 eV when given up, which is no result either. Every barrier, place, length and energy here, but the perfect crystal's, comes from structures that the learned potential relaxed and DFT didn't. Fixed settings of the search for hops, unless a run says otherwise: BFGS relaxes the defect's forms to 0.015 eV/Å or for 150 steps, whichever comes first. Each hop is first relaxed halfway along, in up to 5 of the roomiest ways past the atoms in between. Only hops that may bear on a barrier, and a few more, get a band, by one of those ways. Another way gets one only if its middle lies below that band's top, so a lower way can be missed. A band starts with 5 to 9 images between its ends, and has springs of 1 eV/Å² and the improved tangent. FIRE moves it to 0.3 eV/Å or for 25 steps, and then, with its top image climbing and looser limits for the others, to 0.04 eV/Å or for 80 steps. A band that passes a resting place is split there. A top image that hasn't settled is then moved on its own, by BFGS. A hop is given up if its ends relax to other places, if over 0.12 eV/Å is left on its top image, or if an atom jumps over 2.2 Å between images. In a larger cell BFGS relaxes each form and saddle to 0.01 eV/Å or for 110 steps, with a saddle kept from moving along its unstable mode, or along its band if none is found. It counts as lost there if its fastest atom's distance to one of its 4 nearest neighbours changes by over 0.3 Å. Any band still running 120 minutes into the search is stopped, and so is any relaxation at 180 minutes. Fixed settings of the denser bands in PET-MAD: up to 12 hops that still have no saddle, and may decide the easiest path or the barrier that was asked for, get such bands from two starts, and keep the lower. Those have 7 to 35 images between their ends, whatever number the run has set, and springs of 5 eV/Å². FIRE moves them whole for up to 250 steps, and only then do their top images climb, by BFGS. They are given up 220 minutes into the search, and in this potential the search's other two limits on time are 180 minutes longer than usual. In the supercell the potential has 0.38 eV for the saddle that limits its own easiest path, and on the same structures, with no atom moved, a second potential, PET-OMat, has 0.23 eV."]}, "run_times": {"this_calculation": ["The learned potential PET-MAD, relaxations and nudged elastic bands for an interstitial's hops, then single points of the smaller cell in PET-OMat (94 atoms, at least 20 paths, minima and saddles relaxed again with 280 atoms): 5.2 h on 16 vCPUs (AMD EPYC).", "The learned potential PET-OMat, relaxations and nudged elastic bands for an interstitial's hops, then single points of the smaller cell in PET-MAD (94 atoms, at least 22 paths, minima and saddles relaxed again with 280 atoms): 4.7 h on 16 vCPUs (AMD EPYC).", "Together these used 159 vCPU-hours."]}}